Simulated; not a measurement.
{"formula": "Li4Ta3NbO12", "space_group": "R3", "property": "point defect", "of": {"defect": "Co on Li's site", "site": ["Li", "3a", 0, 0, 0.7482]}, "method": {"name": "DD-RSH-CAM supercell at one k-point, with the atoms held where r²SCAN left them after a search in PBEsol, and corrected for its size", "program": "VASP 6.6.1, with our DFT code for the band gap and the permittivities, and pydefect 0.10.1 for the correction", "known_error": "Only four levels of V to Ni in semiconductors were checked, which were 0.5 eV from measured ones on average and up to 1.2."}, "notes": ["The remaining notes are on the crystal's structure and ground state.", "In a wide-gap oxide of Ti, V, Nb, Ta, Mo or W, the gap in r²SCAN is typically 0 to 15% below the measured edge of absorption, by our tests."], "caution": "Some of these results are doubtful; see the notes after them.", "structure": {"cell": {"a": 5.136, "c": 27.638}, "sites": [["Li", "3a", 0, 0, 0], ["Li", "3a", 0, 0, 0.2489], ["Li", "3a", 0, 0, 0.4987], ["Li", "3a", 0, 0, 0.7482], ["Ta", "3a", 0, 0, 0.1405], ["Ta", "3a", 0, 0, 0.3905], ["Ta", "3a", 0, 0, 0.8904], ["Nb", "3a", 0, 0, 0.6402], ["O", "9b", 0.0459, 0.7025, 0.3567], ["O", "9b", 0.0469, 0.3439, 0.1067], ["O", "9b", 0.0469, 0.3436, 0.6066], ["O", "9b", 0.0471, 0.703, 0.8567]], "relaxed_in": "r²SCAN", "starting_structure": "an ordered model of a disordered alloy, made by putting other elements into a structure from the Materials Project or the Crystallography Open Database and relaxing it with the learned potential PET-OMat"}, "values": {"host_band_gap_eV": 6.34, "stable_charges": null, "transition_levels": [{"charges": "+4/+3", "above_valence_band_eV": 0.62, "below_conduction_band_eV": 5.72}, {"charges": "+3/+1", "above_valence_band_eV": null, "below_conduction_band_eV": null}, {"charges": "+1/0", "above_valence_band_eV": 5.59, "below_conduction_band_eV": 0.76}]}, "ground_state": {"method": "r²SCAN", "program": "our DFT code", "energy_above_hull_meV_per_atom": 1, "magnetic_order": "none"}, "notes_on_the_results": {"notes": ["Charges from +4 to 0 were calculated, in a supercell of 80 atoms whose images lie 10.3 Å apart. There, at one mean-value k-point, away from Γ, VASP relaxed 24 defect structures with PBEsol, and then, with r²SCAN, the best at each charge that the defect held. A relaxation stops, often at its first step in the second functional, once it is predicted to gain under 4 meV more in the first or 8 meV in the second, and that gain is counted. One that runs out of steps may have up to 50 meV left. The size correction (after Kumagai and Oba) uses a static permittivity of 32 to 41 by axis. Of three sites it is on the one that is lowest at a charge of +2, by 0.04 and 0.14 eV in PBEsol. Its other charges were started only there, and on another site its levels may differ. Of the four sites that Li has, only three were calculated.", "VASP then ran DD-RSH-CAM on five of the defect's structures and on the perfect cell, with the atoms held. Those are the states that were stable in r²SCAN or might become so, and the hybrid hasn't tested any other charge. The valence-band top is the perfect cell's highest level, moved by r²SCAN's step from its k-point to the true top, and the gap of 6.3 eV is DD-RSH-CAM's by our DFT code. These values leave out spin–orbit coupling, which narrows the ground state's gap by 0.08 eV. DD-RSH-CAM's share of exact exchange falls from 100% at short range to 21% at long range, which is the inverse of the crystal's electronic permittivity, and is half way between at 0.3 Å. Where a band edge is made of d levels whose shell isn't full, DD-RSH-CAM's gap can be far too wide: by 1 to 3 eV in the monoxides from MnO to NiO (Liu et al., 2020, J. Phys.: Condens. Matter 32, 015502). In our tests it is 0.7 eV too wide in TiO₂, whose shell is empty, and in LiCoO₂, whose cobalt has no moment, it is 6.5 eV where HSE06 gives 4.2.", "At a charge of +2 it was run only without spin, between two states that have spin. So a lower state there may have been missed, and the level that skips it isn't settled.", "As the Fermi level rises through the gap, the defect's charge seems to go from +4 to +3, then +1, then 0. (+4/+3) lies 0.62 eV above the valence-band top and 5.72 eV below the conduction-band bottom. (+3/+1) isn't settled, and came out 1.23 eV above the valence-band top and 5.11 eV below the conduction-band bottom. It takes more than one electron at once, but there the charge +2 lies 0.08 eV higher, so near that a negative U isn't shown. (+1/0) lies 5.59 eV above the valence-band top and 0.76 eV below the conduction-band bottom. No negative state was found to be stable in the gap.", "Counting from the valence-band top, the study from r²SCAN's energies, in HSE06's gap of 5.2 eV, has (+4/+3) at 0.75 eV; (+3/+2) at 1.39 eV; (+2/+1) at 2.49 eV; (+1/0) at 3.99 eV. That puts (+4/+3) 4.44 eV, (+3/+2) 3.80 eV, (+2/+1) 2.70 eV and (+1/0) 1.19 eV below HSE06's conduction-band bottom.", "At a charge of +1, with three unpaired electrons and 94% of the atoms' spin on one Co, it has 6 O at 2.04 to 2.19 Å, where Li had 6 O at 2.05 to 2.25 Å. At a charge of +3, with one unpaired electron and 64% of the atoms' spin on one Co, it has 6 O at 1.88 to 1.95 Å, where Li had 6 O at 2.05 to 2.25 Å, and lies 0.3 Å off the site. At a charge of 0, with two unpaired electrons and 73% of the atoms' spin on one Co, it has 6 O at 2.12 to 2.15 Å, where Li had 6 O at 2.05 to 2.25 Å, and lies 0.3 Å off the site. At a charge of +4, with two unpaired electrons and 50% of the atoms' spin on one Co, it has 6 O at 1.85 to 1.91 Å, where Li had 6 O at 2.05 to 2.25 Å, and lies 0.3 Å off the site.", "At a charge of +4, DD-RSH-CAM leaves a force of 3.3 eV/Å, net of any in the perfect cell, on an atom, so that state might gain up to some tenths of an eV by relaxing.", "Where Co has a partly filled d or f shell, its levels are less sure, since its structures and spins are r²SCAN's, and a hybrid too can misplace such a shell. No run was made at a negative charge, since the search stops where PBEsol shows no level of the defect's own for more electrons, so such a state isn't ruled out.", "No charge more positive than +4 was calculated, though it may reach one, so a level may be missing. Only the nearest neighbours are listed, so longer bonds may be left out.", "In the study in r²SCAN, the last hole at a charge of +4 is bound hardly more deeply, if at all, than one that traps itself in the perfect crystal, which gains 0.77 eV with its self-interaction avoided. So it may belong or pass to the host, and that charge may not be stable."]}, "run_times": {"this_property": ["Our DFT code, r²SCAN DFPT permittivity and Born charges with their ground state (20 atoms, 49 k-points, 49-point k-mesh for the density and further k-points of its own for the field's response): 16 s on 16 vCPUs (AMD EPYC).", "Our DFT code, RPA@r²SCAN dielectric matrix at one q-point with its ground state (20 atoms, 4 k-points, 878 empty bands, 150 eV screening cutoff): 14 s on 16 vCPUs (AMD EPYC).", "Our DFT code, DD-RSH-CAM single point (20 atoms, 32 k-points): 37 s on 16 vCPUs (AMD EPYC).", "Our DFT code, DD-RSH-CAM's screened stand-in single point with band energies (20 atoms, 32 k-points, bands at 4 k-points): 70 s on 16 vCPUs (AMD EPYC).", "Our DFT code, r²SCAN single point (20 atoms, 49 k-points): 9 s on 4 vCPUs (AMD EPYC).", "Our DFT code, HSE06 single point with band energies (20 atoms, 32 k-points, bands at 4 k-points): 54 s on 16 vCPUs (AMD EPYC).", "Our DFT code, r²SCAN single point with band energies (20 atoms, 108 k-points, bands at 4 k-points): 15 s on 4 vCPUs (AMD EPYC).", "Our DFT code, r²SCAN DFPT Γ-point phonons, permittivity and Born charges with their ground state (20 atoms, 49 k-points, 49-point k-mesh for the density and further k-points of its own for the field's response): 32 s on 16 vCPUs (AMD EPYC).", "pydefect, finite-size charge corrections, 28 runs: 1 to 3 s each on 4 vCPUs, summing to 59 s.", "Its runs, timed or not, include those on the perfect crystal, and the semilocal search for the defect's structures."]}}